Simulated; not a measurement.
{"formula": "CuNi2Co3S8", "space_group": "R3m", "property": "magnetic moments under pressure", "method": {"name": "r²SCAN, from cells of slightly less and more volume with the shape and atoms relaxed, at 0 K", "program": "dft", "known_error": "In our tests of r²SCAN on three strongly magnetic metals, the net moment's fall with pressure was within 12% of the measured one in two of them, but three times too small in YFe₂, and in 29 crystals whose d ln m/d ln V was 1 or more, another meta-GGA found no magnetic order in half, and typically differed by a factor of two in the rest."}, "notes": ["The remaining notes are on the crystal's structure and ground state.", "Without a U, r²SCAN can turn an insulating sulfide or selenide with moments into a metal, as r²SCAN did GaV₄S₈ in our tests, though most such metals had no gap in HSE06 either."], "caution": "The crystal's structure or ground state is in some doubt; see the notes after the results.", "structure": {"cell": {"a": 6.622, "c": 16.33}, "sites": [["Cu", "3a", 0, 0, 0], ["Ni", "3a", 0, 0, 0.2512], ["Ni", "3a", 0, 0, 0.6256], ["Co", "9b", 0.1669, 0.8331, 0.4591], ["S", "3a", 0, 0, 0.3856], ["S", "3a", 0, 0, 0.8638], ["S", "9b", 0.1515, 0.8485, 0.7143], ["S", "9b", 0.178, 0.822, 0.205]], "relaxed_in": "r²SCAN", "starting_structure": "a calculated one from the Alexandria database"}, "values": {"log_moment_slope_with_log_volume": null, "hydrostatic_bulk_modulus_GPa": 114}, "ground_state": {"method": "r²SCAN", "program": "dft", "energy_above_hull_meV_per_atom": 4, "magnetic_order": "antiferromagnetic", "kind_of_order_is_decided_in_this_method": false}, "notes_on_the_results": {"notes": ["With 2% less and more volume (steps of 0.02 in ln V), and the shape and atoms relaxed, in the same magnetic order, the pressure changes by +2.44 and −2.10 GPa, which is a bulk modulus of 114 GPa. Each 1% of volume changes a by 0.31% and c by 0.37%.", "The moments are lost when squeezed, so no slope is given. From the squeezed cell to the stretched one, the integral of the spin density's size is 0.000, 0.054 and 0.087 μB per atom.", "The remaining notes are on the crystal's structure and ground state.", "The magnetic order is undecided, since the lowest states are too close to rank with confidence. DFT often gives a metal weak moments that the real one lacks, so this one's may not be real."]}, "run_times": {"this_property": ["r²SCAN relaxation in a fixed cell, 6 runs (28 atoms, 256 k-points, spin-polarised): from 62 s (2 steps) to 1.9 min (3 steps) on 16 vCPUs, summing to 10 min."]}}